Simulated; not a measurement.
{"formula": "SmGdO2Cl2", "space_group": "P4mm", "property": "magnetic ground state among collinear orders", "method": {"name": "r²SCAN", "program": "our DFT code", "known_error": "On compounds whose moments are Gd's in our tests, it told rightly whether a magnet has a net moment or is an antiferromagnet in 74 of 88, and gave a net moment to 14 of the 68 antiferromagnets. Its competing phases and elements may have used any of our builds. Put on one zero, their energies agreed within 0.13 meV per atom in nine of ten, but about one magnetic run in fifty ended in another state."}, "notes": ["The moments are spins alone, and a site's is that within a sphere whose radius is about 0.4 of its atom's shortest bond.", "Sm is calculated as trivalent, with its 4f electrons held in the core, so their moment and levels are left out. Its PAW file is pslibrary's, regenerated with an added f projector that was set by agreement with VASP.", "Sm's empty 4f level may really lie below the conduction band, and narrow the gap.", "The gap in r²SCAN is usually too narrow, unless a real 4f level lies inside it."], "caution": "Some of these results are doubtful; see the notes after them.", "structure": {"cell": {"a": 3.961, "c": 6.749}, "sites": [["Sm", "1a", 0, 0, 0], ["Gd", "1b", 0.5, 0.5, 0.342], ["O", "2c", 0.5, 0, 0.1746], ["Cl", "1a", 0, 0, 0.5441], ["Cl", "1b", 0.5, 0.5, 0.8028]], "relaxed_in": "r²SCAN", "starting_structure": "a calculated one from the Open Quantum Materials Database"}, "values": {"magnetic_order_without_the_4f_moments_of_Sm": "antiferromagnetic", "kind_of_order_is_decided_in_this_method": true, "net_moment_without_the_4f_moments_of_Sm_μB_per_formula_unit": 0.0, "site_moments_without_the_4f_moments_of_Sm_μB": {"Gd": [6.86, -6.86]}, "list_of_orders": [{"order": "the ground state's order (spins opposed in all of the Gd–Gd pairs at 3.96 Å and none at 6.75 Å)", "energy_meV_per_magnetic_atom": -1.1}, {"order": "spins opposed in all of the Gd–Gd pairs at 3.96 Å and all at 6.75 Å", "energy_meV_per_magnetic_atom": -1.1}, {"order": "spins opposed in half of the Gd–Gd pairs at 3.96 Å and none at 6.75 Å", "energy_meV_per_magnetic_atom": -0.6}, {"order": "spins opposed in half of the Gd–Gd pairs at 3.96 Å and all at 6.75 Å", "energy_meV_per_magnetic_atom": -0.6}, {"order": "parallel spins", "energy_meV_per_magnetic_atom": 0}]}, "ground_state": {"method": "r²SCAN", "program": "our DFT code", "energy_above_hull_meV_per_atom": 0}, "notes_on_the_results": {"notes": ["By their coarse meshes of k-points, the list's energies can be several meV off.", "Spins are opposed in all of the Gd–Gd pairs at 3.96 Å and in none at 5.60 Å. The spins form alternating (110) layers, 2.8 Å apart.", "This is the lowest state found from six collinear starts. The list's distances and energies, per Gd, are from rougher runs with fewer k-points, on the structure relaxed from parallel spins. With the full k-points, and relaxed only where that promised a gain, this state lies 1.1 meV per Gd below parallel spins. Relaxing this order promised next to no gain, so its structure is the one to which the parallel start relaxed. The list leaves out further states, from 0.0 up."]}}